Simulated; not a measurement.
{"formula": "FeCu3Al6", "space_group": "P3m1", "property": "altermagnetism and spin splitting", "method": {"name": "r²SCAN", "program": "dft", "known_error": "Its classing of a given order agreed with a second analysis for all 137 antiferromagnets in our tests, so it is as sure as the calculated order and structure."}, "notes": ["The remaining notes are on the crystal's structure and ground state.", "r²SCAN puts the magnetic metals Cr, Fe and Co too low in energy beside many of their compounds, so one that has been made can seem unstable, most of all where that element is among its competing phases.", "r²SCAN can give a metal moments that are too large, or that the real one lacks, and can choose the wrong order."], "structure": {"cell": {"a": 4.082, "c": 9.948}, "sites": [["Fe", "1a", 0, 0, 0], ["Cu", "1a", 0, 0, 0.4963], ["Cu", "1b", "1/3", "2/3", 0.1493], ["Cu", "1b", "1/3", "2/3", 0.6449], ["Al", "1a", 0, 0, 0.2431], ["Al", "1a", 0, 0, 0.7578], ["Al", "1b", "1/3", "2/3", 0.3942], ["Al", "1b", "1/3", "2/3", 0.9002], ["Al", "1c", "2/3", "1/3", 0.0474], ["Al", "1c", "2/3", "1/3", 0.5745]], "relaxed_in": "r²SCAN", "starting_structure": "a calculated one, made by putting other elements into a structure from the Materials Project or the Crystallography Open Database and relaxing it with the learned potential PET-OMat"}, "values": {"is_altermagnet": false, "largest_spin_moment_within_a_sphere_μB": 1.16}, "ground_state": {"method": "r²SCAN", "program": "dft", "energy_above_hull_meV_per_atom": 19, "magnetic_order": "antiferromagnetic"}, "notes_on_the_results": {"notes": ["In the calculated order, spins are opposed in 2/3 of the Fe–Fe pairs at 4.08 Å. The real crystal's pattern can be another.", "It isn't an altermagnet, since a translation takes one spin's atoms to the other's, which makes the two spins' bands the same at every k-point. None of the orders that were searched is one."]}}